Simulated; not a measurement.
{"formula": "Rb2LiGaBr6", "space_group": "Fm-3m", "property": "relaxed structure and formation energy", "method": {"name": "r²SCAN+rVV10", "program": "dft"}, "notes": ["A learned potential took the relaxation's first steps, and DFT finished it. No distortion of lower symmetry was looked for, except any that an order of spins or orbitals brings, so the crystal may be unstable against one.", "The hull is built from a list of measured and predicted phases of these elements, in the same method. Most of those were relaxed by a learned potential and then loosely by DFT, which in a few left the potential's cell as it was.", "The formation energy is relative to bcc Rb, bcc Li, α-Ga and solid Br₂.", "Our list of phases has no other structure of this formula, so none was compared.", "The gap of a halide in r²SCAN+rVV10 is typically 25 to 35% too narrow, by our tests."], "structure": {"cell": {"a": 10.472}, "sites": [["Rb", "8c", 0.25, 0.25, 0.25], ["Li", "4a", 0, 0, 0], ["Ga", "4b", 0.5, 0.5, 0.5], ["Br", "24e", 0.2579, 0, 0]], "relaxed_in": "r²SCAN+rVV10", "before_relaxation": {"source": "a calculated one from the Open Quantum Materials Database", "space_group": "Fm-3m", "cell": {"a": 10.682}, "sites": [["Rb", "8c", 0.25, 0.25, 0.25], ["Li", "4a", 0, 0, 0], ["Ga", "4b", 0.5, 0.5, 0.5], ["Br", "24e", 0.2587, 0, 0]]}}, "values": {"formation_energy_eV_per_atom": -1.508, "energy_above_hull_meV_per_atom": 61, "cohesive_energy_eV_per_atom": 3.03, "band_gap_eV": 1.76, "gap_is_direct": true, "least_direct_gap_eV": 1.76, "density_g_per_cm3": 4.2, "volume_Å3_per_atom": 28.71, "magnetic_order": "none", "dimensions_of_bonding": 3, "is_polar": false, "nearest_neighbours_Å": {"Ga–Br": 2.54, "Li–Br": 2.7, "Rb–Br": 3.7}, "neighbours": {"Rb": "12 Br at 3.70 Å [RbBr₁₂ cuboctahedron]", "Li": "6 Br at 2.70 Å [LiBr₆ octahedron]", "Ga": "6 Br at 2.54 Å [GaBr₆ octahedron]", "Br": "1 Ga at 2.54 Å, 1 Li at 2.70 Å and 4 Rb at 3.70 Å"}, "lowest_mixture_of_other_formulas": [{"formula": "RbGaBr4", "space_group": "P2_1/c", "share_of_atoms": 0.6, "formation_energy_eV_per_atom": -1.372, "structure_is_by_analogy": true}, {"formula": "Rb2LiBr3", "space_group": "Pnma", "share_of_atoms": 0.3, "formation_energy_eV_per_atom": -1.908, "structure_is_from": "Alexandria"}, {"formula": "LiBr", "space_group": "Fm-3m", "share_of_atoms": 0.1, "formation_energy_eV_per_atom": -1.736, "structure_is_from": "the Materials Project"}], "energy_above_that_mixture_meV_per_atom": 61}, "notes_on_the_results": {"notes": ["Through its 6 Br, Li shares corners with 6 Ga. Through its 6 Br, Ga shares corners with 6 Li. That count leaves out Rb.", "No moments survive from a start with parallel spins.", "The band gap is direct, at Γ."], "on_the_method": {"known_error": "On compounds with a large volume per atom in our tests, it missed measured formation enthalpies by 0.06 eV per atom and volumes by 1.7% on average. Its competing phases and elements may have used any of our builds. Put on one zero, their energies agreed within 0.13 meV per atom in nine of ten, but about one magnetic run in fifty ended in another state."}}, "run_times": {"relaxation_and_ground_state": ["The learned potential PET-MAD, first guess at the structure, which DFT may not use (10 atoms): 12 s on 4 vCPUs (Intel Xeon).", "r²SCAN+rVV10 single point, 2 runs (10 atoms): 8 s (3×3×3 k-mesh, spin-polarised) and 8 s (5×5×5 k-mesh) on 4 vCPUs (Intel Xeon).", "r²SCAN+rVV10 relaxation (10 atoms, 3×3×3 k-mesh, 5 steps): 12 s on 4 vCPUs (Intel Xeon).", "r²SCAN+rVV10 single point with band energies, 2 runs (10 atoms, 3×3×3 k-mesh): 6 s (bands at 2 k-points) and 9 s (bands at 20 k-points) on 4 vCPUs (Intel Xeon).", "Together these used 3.7 vCPU-minutes."]}}